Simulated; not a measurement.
{"fragment": "CH3CH2CHC", "formula": "C4H6", "face": "IrAl(110)", "about": "Part of a network of reactions for the thermal atomic layer deposition of IrAl on itself. The slab was cut from the crystal at rev-vdW-DF2's lattice (a = 3.006 Å), and is 6.5 Å thick, with its lowest 50% of atoms held and Al and Ir outermost. In rev-vdW-DF2 it had the lowest surface energy, by only 1 to 3%, of 8 endings of 5 low-index faces that aren't polar, each in its smallest cell, at chemical potentials midway between those of the film's equilibria with its two neighbouring solids. In rev-vdW-DF2's tests of this slab with Cl, CO and an adatom, a finer k-mesh than the energies' moved an energy of adsorption by up to 0.04 eV (2.2%), a wider cell (where the site was the same) by 0.02 eV (1.0%), and more held layers by 0.08 eV (4.1%), where the percentages are of those energies' mean size.", "method": "Plane-wave PAW DFT. rev-vdW-DF2 made the structures and vibrations, from starts that learned potentials proposed, and r²SCAN+rVV10, optB88-vdW and RPBE are single points on those structures. optB88-vdW is close kin to rev-vdW-DF2, so their agreement shows little, and RPBE has no dispersion, so it binds large fragments too weakly. A star marks what is adsorbed. Each fragment is alone in its cell on a clean face, where a film that grows is crowded and rough. Energies are electronic, with no zero-point energy unless they say so. The slab is Al32Ir32, with its lowest 32 atoms held, in a cell of 1.02 nm² by 25 Å, with a dipole correction. Its k-mesh is 2×2 shifted for structures and 3×3 for energies, which are extrapolated from a Gaussian smearing of 0.2 eV. Each energy had a search for lower electronic states. rev-vdW-DF2's also tested for a magnet, and the other methods have spin only where it found one. Free molecules and solids were relaxed in rev-vdW-DF2 too, in cells and meshes of their own, and each method has one cutoff for them and the slab. Atoms count as bonded within 1.22 times the sum of their covalent radii plus 0.1 Å, and hollows of different stacking aren't told apart. Wavenumbers are with the slab held still, so by the reduced mass the stretch of a bond to one of its atoms is too low, by up to about half where that atom is much the lighter.", "search": "The learned potential PET-MAD relaxed 112 starts, which were made by docking it at random sites. It then tried 64 changes to the lowest. Another learned potential relaxed 144 more starts. DFT relaxed 5 of the proposed structures.", "known_errors": ["Against 9 binding energies of H, O and small molecules on Ru, Rh and Ir, derived from measurements, the mean absolute error was 0.33 eV (29% of the mean size) in rev-vdW-DF2, 0.49 (43%) in r²SCAN+rVV10, 0.33 (29%) in optB88-vdW and 0.29 (25%) in RPBE. In rev-vdW-DF2, all of them were too strong. RPBE's error is mostly that of NH₃ and two alkanes, which it binds too weakly or not at all. In rev-vdW-DF2, 7 differences between them of over 0.2 eV (0.61 on average) were 25% off, and 100% had the right sign. So rev-vdW-DF2 missed our pass mark (0.2 eV and 25%, with differences under 50% off and 85% right in sign). Trends between faces are barely tested. No measured case had a halogen, a precursor or a large ligand, or was on Mo or a compound.", "A random 75 early fragments were searched again, about three times as hard and from another seed. In rev-vdW-DF2 that found a state over 0.1 eV lower (3% of a mean formation energy) in 6 of them, by at most 0.8 eV. The larger ones among them had had about 50 to 65 starts on PET-MAD, where later ones have 112."], "formation_energy_eV": {"reaction": "4 CH4(g) → CH3CH2CHC* + 5 H2(g)", "rev-vdW-DF2": 3.24, "r²SCAN+rVV10": 3.6, "optB88-vdW": 3.25, "RPBE": 4.38, "range": "1.14 eV, 32% of their mean size (0.36 eV without RPBE)", "signs": "agree"}, "in_rev-vdW-DF2": {"bonded": "C to 1 Al and 2 Ir", "bonds_to_the_slab_Å": {"C1–Ir(s)": [2.07, 2.08], "C1–Al(s)": [2.09]}, "own_bonds_Å": {"C1–C2": 1.36, "C2–C4": 1.5, "C4–C7": 1.53}, "bader_charge_e": -0.67, "bader_charges_e": {"C1": -0.7, "C2": -0.08, "C4": 0.05, "C7": 0.02}, "work_function_eV": {"clean": 5.22, "with_it": 4.69}, "d_band_centre_of_the_bonded_atoms_when_clean_eV": -1.69, "largest_move_of_a_slab_atom_Å": 0.2, "wavenumbers_cm-1": "54 64 112 160 216 240 335 418 461 572 745 793 873 1004 1043 1085 1214 1235 1289 1359 1413 1440 1445 1490 2899 2924 2943 2986 2991 3012", "poses_and_their_eV_above_it_on_the_structures_mesh": [["C to 1 Al and 2 Ir", 0.0], ["C to 1 Al and 2 Ir; C to 1 Ir", 0.04], ["C to 1 Al and 2 Ir", 0.04], ["C to 1 Al and 2 Ir; C to 1 Ir", 0.1]], "structure_Å": "C1 0.00 0.00 1.21; C2 0.58 -0.40 2.38; H3 1.36 0.24 2.81; C4 0.18 -1.58 3.21; H5 -0.37 -1.19 4.09; H6 -0.55 -2.19 2.66; C7 1.37 -2.42 3.68; H8 1.03 -3.23 4.34; H9 1.89 -2.87 2.82; H10 2.09 -1.80 4.24; Al(s) 1.42 -0.98 0.03; Ir(s) 0.29 1.54 -0.15; Ir(s) -1.35 -0.76 -0.16"}, "run_times": ["a search for a fragment's poses with the learned potential PET-MAD (74 atoms): 294 s on 16 vCPUs (AMD EPYC).", "relaxations with a learned potential, and not DFT (74 atoms): 23 s on one shared H100.", "rev-vdW-DF2 relaxation of a slab, 6 runs (64 to 74 atoms): 18 to 254 s each on 16 vCPUs (AMD EPYC, Intel Xeon).", "rev-vdW-DF2 single point on a slab, with a search for lower electronic states, 4 runs (64 to 74 atoms): 13 to 1,780 s each on 16 vCPUs (AMD EPYC, Intel Xeon).", "r²SCAN+rVV10 single point on a slab, with a search for lower electronic states, 2 runs (64 to 74 atoms): 79 to 118 s each on 16 vCPUs (AMD EPYC).", "optB88-vdW single point on a slab, with a search for lower electronic states, 2 runs (64 to 74 atoms): 30 to 86 s each on 16 vCPUs (AMD EPYC, Intel Xeon).", "RPBE single point on a slab, with a search for lower electronic states, 2 runs (64 to 74 atoms): 19 to 36 s each on 16 vCPUs (AMD EPYC).", "rev-vdW-DF2 force constants of an adsorbate by finite differences in the DFT code, 2 runs (74 atoms): 841 to 947 s each on 16 vCPUs (Intel Xeon)."]}